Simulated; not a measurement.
{"material": "Mo on 3C-SiC(001)", "family": "contacts to silicon carbide", "design": {"semiconductor": "3C-SiC", "face": "(001)", "contact": "Mo"}, "name": "Mo on 3C-SiC(001)", "semiconductor": "3C-SiC", "semiconductor_face": "(001)", "contact": "Mo", "contact_structure": "bcc", "contact_space_group": "Im-3m", "spin": "none, so any magnetic order is left out", "terminating_element": null, "segregated_element": null, "method": "Periodic cells of alternating semiconductor and contact, each with two interfaces and its own orientation of the contact, which takes the strain. The learned potential PET-MAD chose each cell's endings and arrangement. Our DFT code then relaxed all but the semiconductor's middle in r²SCAN (PAW, 480 eV). A barrier joins r²SCAN's Fermi level to the bulk's HSE06 band edges through the electrostatic potential in that middle, with spin–orbit coupling in the valence edge. It and the interface energy are means of the cell's two interfaces. The interface energy is against the bulk semiconductor and the strained contact, whose strain energy is the learned potential's, at the chemical potentials given, and against the pure element for any added atoms. A relaxation has settled once its forces are under 0.12 eV/Å and the next step promises under 0.03 eV, or once they are under 0.35 eV/Å and two steps have gained under 0.03 eV.", "check_against_measurements": {"summary": "This method failed its comparison with measurements on such contacts. Against 8 published barriers of cleanly laid or reacted contacts on bare 6H-SiC, it was 0.39 eV off (root mean square), and 0.18 eV too high on average. Seven more, on oxygen-covered 3C-SiC, were 0.71 eV too low. Over all 15, the difference between two contacts was 0.51 eV off, which is worse than the 0.41 eV of predicting none, and had the right sign in only 12 of 23 pairs that differ by 0.2 eV or more. Most compounds, and interface energies, are unchecked. The calculated gaps are 0.11 to 0.14 eV under the measured ones in Hara's thesis (Kyoto University). So these values are this method's, and aren't known to be a real contact's.", "properties": {}}, "notes": ["every interface is clean and at 0 K; the search lets the outer 3 to 4 Å of each crystal mix, which for a reactive metal can take up most or all of the contact, as that may be only 11 Å thick", "the search is short and can miss the lowest arrangement, and the barriers have no image lowering or band bending", "the k-mesh is shifted to leave out the zone's centre, so states at a band's very edge aren't sampled; a negative barrier means that the Fermi level lies in the band, and its size is rough", "VASP supplied the band edges' small steps from the k-mesh to the true extrema, and the spin–orbit shift"], "electron_barrier_eV": 0.78, "hole_barrier_eV": 1.44, "hse06_band_gap_eV": 2.22, "interface_energy_J_per_m2": 1.9, "values_are": "means over the cells", "cells_without_a_result": 0, "barrier_standard_error_eV": 0.19, "barrier_standard_error_is": "from the 0.27 eV by which such a contact's cells usually scatter", "chemical_potentials_against_the_elements_eV": {"Si": -0.36, "C": -0.36, "Mo": 0.0}, "cells": [{"contact_face": "(110)", "contact_strains_percent": [3.6, -2.3], "area_angstrom2": 56.9, "formula": "C54Mo48Si54", "electron_barrier_eV": 0.62, "hole_barrier_eV": 1.6, "interface_energy_J_per_m2": 1.85, "rough_electron_barriers_at_the_semiconductors_upper_and_lower_faces_from_the_field_in_its_middle_eV": [0.87, 0.38], "k_mesh": [4, 4, 1], "largest_force_eV_per_angstrom": 0.095, "relaxation_settled": true, "thickest_mixed_layer_angstrom": 0.0, "contact_atoms": 48, "contact_atoms_over_3.6_angstrom_from_the_semiconductors": 32, "structure_from_the_learned_potential": {"lattice_angstrom": [[6.157, 0.0, 0.0], [0.0, 9.236, 0.0], [1.53, -3.09, 33.233]], "species": ["Mo", "Mo", "Mo", "Mo", "Mo", "Mo", "Mo", "Mo", "Mo", "Mo", "Mo", "Mo", "Mo", "Mo", "Mo", "Mo", "C", "C", "Si", "Si", "Si", "Si", "Si", "Si", "C", "C", "C", "C", "C", "C", "Si", "Si", "Si", "Si", "Si", "Si", "C", "C", "C", "C", "C", "C", "Si", "Si", "Si", "Si", "Si", "Si", "C", "C", "C", "C", "C", "C", "Si", "Si", "Si", "Si", "Si", "Si", "C", "C", "C", "C", "C", "C", "Si", "Si", "Si", "Si", "Si", "Si", "C", "C", "C", "C", "C", "C", "Si", "Si", "Si", "Si", "Si", "Si", "C", "C", "C", "C", "C", "C", "Si", "Si", "Si", "Si", "Si", "Si", "C", "C", "C", "C", "C", "C", "Si", "Si", "Si", "Si", "Si", "Si", "C", "C", "C", "C", "C", "C", "Si", "Si", "Si", "Si", "Si", "Si", "C", "C", "C", "C", "Mo", "Mo", "Mo", "Mo", "Mo", "Mo", "Mo", "Mo", "Mo", "Mo", "Mo", "Mo", "Mo", "Mo", "Mo", "Mo", "Mo", "Mo", "Mo", "Mo", "Mo", "Mo", "Mo", "Mo", "Mo", "Mo", "Mo", "Mo", "Mo", "Mo", "Mo", "Mo"], "cartesian_positions_angstrom": [[1.54, 9.241, -12.772], [4.619, 9.241, -12.772], [3.078, 2.322, -12.65], [6.157, 2.322, -12.65], [3.08, 6.924, -12.647], [6.158, 6.924, -12.647], [4.619, 4.623, -12.581], [1.541, 4.623, -12.581], [3.078, 9.242, -10.615], [0.0, 9.242, -10.615], [6.159, 4.624, -10.482], [3.08, 4.624, -10.482], [1.541, 6.949, -10.338], [4.619, 6.949, -10.338], [1.542, 2.307, -10.337], [4.621, 2.307, -10.337], [1.538, 9.236, -9.143], [4.617, 9.236, -9.143], [-0.0, 6.238, -8.262], [3.078, 6.238, -8.262], [0.001, 3.006, -8.262], [3.079, 3.006, -8.262], [6.157, 9.239, -8.027], [3.079, 9.239, -8.027], [3.079, 4.623, -7.187], [6.157, 4.623, -7.188], [6.157, 1.559, -7.027], [3.079, 1.559, -7.027], [3.078, 7.683, -7.024], [-0.001, 7.683, -7.025], [4.618, 4.62, -6.058], [1.539, 4.62, -6.058], [4.618, 1.563, -5.956], [1.54, 1.563, -5.956], [1.539, 7.678, -5.955], [4.618, 7.678, -5.955], [1.539, 3.105, -4.91], [1.539, 6.135, -4.91], [1.539, 0.003, -4.894], [4.617, 3.105, -4.911], [4.617, 6.135, -4.91], [4.618, 0.003, -4.894], [3.079, 0.0, -3.81], [3.079, 3.079, -3.81], [3.079, 6.157, -3.81], [6.157, 0.0, -3.81], [6.157, 3.079, -3.81], [6.157, 6.157, -3.81], [3.079, 1.539, -2.721], [3.079, 4.618, -2.721], [3.079, 7.696, -2.721], [6.157, 1.539, -2.721], [6.157, 4.618, -2.721], [6.157, 7.696, -2.721], [4.618, 7.696, -1.633], [4.618, 1.539, -1.633], [4.618, 4.618, -1.633], [1.539, 7.696, -1.633], [1.539, 1.539, -1.633], [1.539, 4.618, -1.633], [4.618, 0.0, -0.544], [4.618, 3.079, -0.544], [4.618, 6.157, -0.544], [1.539, 0.0, -0.544], [1.539, 3.079, -0.544], [1.539, 6.157, -0.544], [0.0, 6.157, 0.544], [0.0, 0.0, 0.544], [0.0, 3.079, 0.544], [3.079, 6.157, 0.544], [3.079, 0.0, 0.544], [3.079, 3.079, 0.544], [0.0, 7.696, 1.633], [0.0, 1.539, 1.633], [0.0, 4.618, 1.633], [3.079, 7.696, 1.633], [3.079, 1.539, 1.633], [3.079, 4.618, 1.633], [1.539, 4.618, 2.721], [1.539, 7.696, 2.721], [1.539, 1.539, 2.721], [4.618, 4.618, 2.721], [4.618, 7.696, 2.721], [4.618, 1.539, 2.721], [1.539, 6.157, 3.81], [1.539, 0.0, 3.81], [1.539, 3.079, 3.81], [4.618, 6.157, 3.81], [4.618, 0.0, 3.81], [4.618, 3.079, 3.81], [3.079, 3.069, 4.899], [3.079, 6.155, 4.908], [3.079, 0.006, 4.899], [6.157, 3.069, 4.9], [6.157, 6.155, 4.908], [6.158, 0.005, 4.9], [3.079, 1.537, 5.991], [-0.0, 1.537, 5.992], [3.079, 4.602, 5.99], [6.157, 7.708, 5.99], [0.001, 4.601, 5.99], [3.079, 7.708, 5.989], [1.54, 7.726, 7.079], [1.54, 4.582, 7.08], [4.619, 4.582, 7.079], [4.618, 7.725, 7.079], [4.618, 1.536, 7.092], [1.54, 1.535, 7.091], [1.541, 6.154, 8.114], [4.619, 6.153, 8.114], [1.539, 0.02, 8.192], [4.618, 0.02, 8.192], [1.539, 3.05, 8.192], [4.618, 3.051, 8.192], [3.08, 6.153, 9.155], [0.002, 6.153, 9.155], [6.157, 0.045, 9.346], [3.079, 0.045, 9.345], [3.079, 3.027, 9.346], [6.158, 3.027, 9.346], [3.076, 4.663, 10.29], [6.154, 4.663, 10.291], [3.079, 7.644, 10.293], [6.158, 7.644, 10.293], [6.157, 1.534, 11.562], [3.078, 1.534, 11.562], [1.537, 3.793, 11.615], [4.616, 3.793, 11.615], [1.541, 8.503, 11.617], [4.62, 8.503, 11.617], [3.077, 6.152, 11.774], [6.156, 6.152, 11.774], [1.535, 1.531, 13.852], [4.614, 1.531, 13.852], [4.616, 6.148, 13.888], [1.538, 6.148, 13.888], [3.074, 3.815, 13.893], [6.152, 3.815, 13.893], [6.155, 8.483, 13.894], [3.076, 8.483, 13.894], [3.074, 6.148, 16.117], [1.534, 3.836, 16.094], [3.073, 1.531, 16.107], [1.534, 8.461, 16.094], [-0.005, 6.148, 16.117], [4.613, 3.836, 16.094], [-0.005, 1.531, 16.107], [4.613, 8.461, 16.094], [1.534, 6.149, 18.321], [-0.006, 3.814, 18.362], [1.533, 1.532, 18.345], [-0.006, 8.485, 18.361], [4.612, 6.149, 18.321], [3.072, 3.814, 18.362], [4.612, 1.532, 18.345], [3.072, 8.485, 18.361]]}, "structure_relaxed_in_r2scan": {"lattice_angstrom": [[6.157, 0.0, 0.0], [0.0, 9.236, 0.0], [1.537, -3.082, 33.176]], "species": ["Mo", "Mo", "Mo", "Mo", "Mo", "Mo", "Mo", "Mo", "Mo", "Mo", "Mo", "Mo", "Mo", "Mo", "Mo", "Mo", "C", "C", "Si", "Si", "Si", "Si", "Si", "Si", "C", "C", "C", "C", "C", "C", "Si", "Si", "Si", "Si", "Si", "Si", "C", "C", "C", "C", "C", "C", "Si", "Si", "Si", "Si", "Si", "Si", "C", "C", "C", "C", "C", "C", "Si", "Si", "Si", "Si", "Si", "Si", "C", "C", "C", "C", "C", "C", "Si", "Si", "Si", "Si", "Si", "Si", "C", "C", "C", "C", "C", "C", "Si", "Si", "Si", "Si", "Si", "Si", "C", "C", "C", "C", "C", "C", "Si", "Si", "Si", "Si", "Si", "Si", "C", "C", "C", "C", "C", "C", "Si", "Si", "Si", "Si", "Si", "Si", "C", "C", "C", "C", "C", "C", "Si", "Si", "Si", "Si", "Si", "Si", "C", "C", "C", "C", "Mo", "Mo", "Mo", "Mo", "Mo", "Mo", "Mo", "Mo", "Mo", "Mo", "Mo", "Mo", "Mo", "Mo", "Mo", "Mo", "Mo", "Mo", "Mo", "Mo", "Mo", "Mo", "Mo", "Mo", "Mo", "Mo", "Mo", "Mo", "Mo", "Mo", "Mo", "Mo"], "cartesian_positions_angstrom": [[1.54, 9.237, -12.778], [4.618, 9.237, -12.778], [3.079, 2.29, -12.646], [6.158, 2.29, -12.646], [3.079, 6.949, -12.646], [6.158, 6.949, -12.646], [4.618, 4.619, -12.561], [1.54, 4.619, -12.561], [3.079, 9.237, -10.608], [0.0, 9.237, -10.608], [6.158, 4.619, -10.514], [3.079, 4.619, -10.514], [1.54, 6.95, -10.345], [4.618, 6.95, -10.345], [1.54, 2.288, -10.345], [4.618, 2.288, -10.345], [1.54, 9.236, -9.148], [4.618, 9.236, -9.148], [0.0, 6.229, -8.262], [3.079, 6.229, -8.262], [0.0, 3.008, -8.262], [3.079, 3.008, -8.262], [6.157, 9.236, -8.03], [3.079, 9.236, -8.03], [3.079, 4.619, -7.186], [6.157, 4.619, -7.186], [6.157, 1.553, -7.028], [3.079, 1.553, -7.029], [3.079, 7.684, -7.028], [0.0, 7.684, -7.028], [4.618, 4.618, -6.059], [1.539, 4.618, -6.059], [4.618, 1.557, -5.957], [1.54, 1.557, -5.957], [1.539, 7.68, -5.957], [4.618, 7.68, -5.957], [1.539, 3.1, -4.91], [1.539, 6.136, -4.909], [1.539, 0.0, -4.89], [4.618, 3.1, -4.91], [4.618, 6.136, -4.909], [4.618, 0.0, -4.89], [3.079, 0.0, -3.81], [3.079, 3.079, -3.81], [3.079, 6.157, -3.81], [6.157, 0.0, -3.81], [6.157, 3.079, -3.81], [6.157, 6.157, -3.81], [3.079, 1.539, -2.721], [3.079, 4.618, -2.721], [3.079, 7.696, -2.721], [6.157, 1.539, -2.721], [6.157, 4.618, -2.721], [6.157, 7.696, -2.721], [4.618, 7.696, -1.633], [4.618, 1.539, -1.633], [4.618, 4.618, -1.633], [1.539, 7.696, -1.633], [1.539, 1.539, -1.633], [1.539, 4.618, -1.633], [4.618, 0.0, -0.544], [4.618, 3.079, -0.544], [4.618, 6.157, -0.544], [1.539, 0.0, -0.544], [1.539, 3.079, -0.544], [1.539, 6.157, -0.544], [0.0, 6.157, 0.544], [0.0, 0.0, 0.544], [0.0, 3.079, 0.544], [3.079, 6.157, 0.544], [3.079, 0.0, 0.544], [3.079, 3.079, 0.544], [0.0, 7.696, 1.633], [0.0, 1.539, 1.633], [0.0, 4.618, 1.633], [3.079, 7.696, 1.633], [3.079, 1.539, 1.633], [3.079, 4.618, 1.633], [1.539, 4.618, 2.721], [1.539, 7.696, 2.721], [1.539, 1.539, 2.721], [4.618, 4.618, 2.721], [4.618, 7.696, 2.721], [4.618, 1.539, 2.721], [1.539, 6.157, 3.81], [1.539, 0.0, 3.81], [1.539, 3.079, 3.81], [4.618, 6.157, 3.81], [4.618, 0.0, 3.81], [4.618, 3.079, 3.81], [3.078, 3.073, 4.902], [3.078, 6.157, 4.908], [3.078, 0.006, 4.902], [6.157, 3.073, 4.902], [6.157, 6.157, 4.908], [6.157, 0.006, 4.902], [3.078, 1.54, 5.994], [-0.0, 1.54, 5.994], [3.078, 4.607, 5.991], [6.157, 7.707, 5.99], [-0.0, 4.607, 5.99], [3.078, 7.707, 5.99], [1.539, 7.728, 7.079], [1.539, 4.586, 7.08], [4.618, 4.586, 7.08], [4.618, 7.728, 7.079], [4.618, 1.539, 7.093], [1.539, 1.539, 7.093], [1.539, 6.157, 8.122], [4.617, 6.157, 8.122], [1.539, 0.018, 8.192], [4.617, 0.018, 8.192], [1.539, 3.06, 8.191], [4.617, 3.06, 8.192], [3.078, 6.157, 9.165], [-0.0, 6.157, 9.165], [6.157, 0.053, 9.338], [3.078, 0.053, 9.339], [3.078, 3.024, 9.338], [6.157, 3.024, 9.338], [3.078, 4.663, 10.296], [6.156, 4.663, 10.296], [3.078, 7.65, 10.296], [6.156, 7.65, 10.296], [6.156, 1.538, 11.549], [3.078, 1.538, 11.549], [1.538, 3.84, 11.626], [4.617, 3.84, 11.626], [1.538, 8.473, 11.626], [4.617, 8.473, 11.626], [3.078, 6.156, 11.793], [6.156, 6.156, 11.793], [1.538, 1.538, 13.86], [4.616, 1.538, 13.86], [4.616, 6.156, 13.883], [1.538, 6.156, 13.883], [3.077, 3.786, 13.858], [6.156, 3.786, 13.858], [6.156, 8.526, 13.859], [3.077, 8.526, 13.859], [3.077, 6.155, 16.09], [1.538, 3.857, 16.093], [3.077, 1.538, 16.066], [1.538, 8.454, 16.094], [-0.002, 6.155, 16.09], [4.616, 3.857, 16.093], [-0.001, 1.538, 16.066], [4.616, 8.454, 16.094], [1.537, 6.155, 18.265], [-0.002, 3.796, 18.317], [1.537, 1.537, 18.314], [-0.002, 8.515, 18.317], [4.616, 6.155, 18.265], [3.076, 3.796, 18.317], [4.616, 1.537, 18.314], [3.077, 8.515, 18.317]]}}, {"contact_face": "(100)", "contact_strains_percent": [-2.3, -2.3], "area_angstrom2": 37.9, "formula": "C41Mo31Si45", "electron_barrier_eV": 0.94, "hole_barrier_eV": 1.28, "interface_energy_J_per_m2": 1.96, "rough_electron_barriers_at_the_semiconductors_upper_and_lower_faces_from_the_field_in_its_middle_eV": [0.77, 1.12], "k_mesh": [4, 4, 1], "largest_force_eV_per_angstrom": 0.044, "relaxation_settled": true, "thickest_mixed_layer_angstrom": 0.0, "contact_atoms": 31, "contact_atoms_over_3.6_angstrom_from_the_semiconductors": 18, "structure_from_the_learned_potential": {"lattice_angstrom": [[6.157, 0.0, 0.0], [0.0, 6.157, 0.0], [-3.075, -3.092, 37.28]], "species": ["Mo", "Mo", "Mo", "Mo", "Mo", "Mo", "Mo", "Mo", "Mo", "Mo", "Mo", "Mo", "C", "Si", "Si", "Si", "Si", "C", "C", "C", "C", "Si", "Si", "Si", "Si", "C", "C", "C", "C", "Si", "Si", "Si", "Si", "C", "C", "C", "C", "Si", "Si", "Si", "Si", "C", "C", "C", "C", "Si", "Si", "Si", "Si", "C", "C", "C", "C", "Si", "Si", "Si", "Si", "C", "C", "C", "C", "Si", "Si", "Si", "Si", "C", "C", "C", "C", "Si", "Si", "Si", "Si", "C", "C", "C", "C", "Si", "Si", "Si", "Si", "C", "C", "C", "C", "Si", "Si", "Si", "Si", "C", "C", "C", "C", "Si", "Si", "Si", "Si", "Si", "Mo", "Mo", "Mo", "Mo", "Mo", "Mo", "Mo", "Mo", "Mo", "Mo", "Mo", "Mo", "Mo", "Mo", "Mo", "Mo", "Mo", "Mo", "Mo"], "cartesian_positions_angstrom": [[4.603, 0.02, -17.945], [1.546, 0.02, -17.944], [1.546, 3.073, -17.945], [4.603, 3.074, -17.943], [6.152, 4.628, -16.527], [3.074, 1.547, -16.329], [3.076, 4.625, -16.295], [6.152, 1.549, -16.249], [4.649, 6.111, -14.671], [4.65, 3.144, -14.672], [1.508, 6.11, -14.671], [1.506, 3.145, -14.669], [6.156, 4.628, -14.389], [3.078, 3.08, -12.583], [3.076, 0.014, -12.583], [0.003, 0.029, -12.539], [0.002, 3.061, -12.538], [3.078, 4.625, -11.452], [3.078, 1.546, -11.446], [-0.001, 4.624, -11.437], [6.156, 1.545, -11.399], [4.614, 4.624, -10.365], [1.543, 4.624, -10.365], [1.549, 1.546, -10.351], [4.607, 1.546, -10.351], [1.542, 3.087, -9.262], [4.612, 3.087, -9.261], [4.613, 6.161, -9.262], [1.543, 0.003, -9.262], [-0.001, 3.084, -8.177], [6.157, 0.003, -8.178], [3.077, 3.085, -8.171], [3.078, 6.159, -8.171], [-0.002, 1.543, -7.082], [6.156, 4.622, -7.081], [3.078, 1.543, -7.078], [3.078, 4.622, -7.076], [4.618, 1.541, -5.991], [1.538, 1.541, -5.992], [1.538, 4.62, -5.99], [4.618, 4.62, -5.991], [1.539, 0.002, -4.9], [1.538, 3.08, -4.899], [4.618, 0.001, -4.899], [4.618, 3.08, -4.899], [3.079, 3.079, -3.81], [3.079, 0.0, -3.81], [6.157, 3.079, -3.81], [6.157, 0.0, -3.81], [3.079, 4.618, -2.721], [3.079, 1.539, -2.721], [6.157, 4.618, -2.721], [6.157, 1.539, -2.721], [4.618, 1.539, -1.633], [4.618, 4.618, -1.633], [1.539, 1.539, -1.633], [1.539, 4.618, -1.633], [4.618, 3.079, -0.544], [4.618, 0.0, -0.544], [1.539, 3.079, -0.544], [1.539, 0.0, -0.544], [0.0, 0.0, 0.544], [0.0, 3.079, 0.544], [3.079, 0.0, 0.544], [3.079, 3.079, 0.544], [0.0, 1.539, 1.633], [0.0, 4.618, 1.633], [3.079, 1.539, 1.633], [3.079, 4.618, 1.633], [1.539, 4.618, 2.721], [1.539, 1.539, 2.721], [4.618, 4.618, 2.721], [4.618, 1.539, 2.721], [1.539, 0.0, 3.81], [1.539, 3.079, 3.81], [4.618, 0.0, 3.81], [4.618, 3.079, 3.81], [3.079, 3.078, 4.902], [3.079, -0.004, 4.902], [6.157, 3.079, 4.901], [6.157, -0.004, 4.901], [0.0, 1.537, 5.986], [3.079, 1.537, 5.993], [3.079, 4.616, 5.997], [6.157, 4.615, 5.996], [1.536, 1.535, 7.078], [4.622, 1.535, 7.079], [1.54, 4.614, 7.091], [4.618, 4.614, 7.09], [4.622, 6.148, 8.17], [1.535, 6.149, 8.169], [1.535, 3.078, 8.169], [4.622, 3.078, 8.17], [6.158, 0.12, 9.263], [0.0, 2.952, 9.263], [3.079, 0.091, 9.274], [3.079, 2.985, 9.274], [0.005, 4.61, 11.251], [3.084, 4.612, 11.34], [0.005, 1.532, 11.351], [3.086, 1.534, 11.377], [4.634, 3.089, 12.887], [1.533, 3.089, 12.887], [4.634, 6.132, 12.886], [1.534, 6.131, 12.888], [0.002, 1.531, 14.54], [3.082, 1.532, 14.493], [3.082, 4.61, 14.542], [0.003, 4.61, 14.497], [4.62, 3.071, 16.106], [4.62, 6.15, 16.106], [1.542, 3.071, 16.105], [1.542, 6.15, 16.106], [3.08, 4.611, 17.772], [3.08, 1.533, 17.681], [0.002, 4.611, 17.711], [0.001, 1.533, 17.765]]}, "structure_relaxed_in_r2scan": {"lattice_angstrom": [[6.157, 0.0, 0.0], [0.0, 6.157, 0.0], [-3.077, -3.083, 37.301]], "species": ["Mo", "Mo", "Mo", "Mo", "Mo", "Mo", "Mo", "Mo", "Mo", "Mo", "Mo", "Mo", "C", "Si", "Si", "Si", "Si", "C", "C", "C", "C", "Si", "Si", "Si", "Si", "C", "C", "C", "C", "Si", "Si", "Si", "Si", "C", "C", "C", "C", "Si", "Si", "Si", "Si", "C", "C", "C", "C", "Si", "Si", "Si", "Si", "C", "C", "C", "C", "Si", "Si", "Si", "Si", "C", "C", "C", "C", "Si", "Si", "Si", "Si", "C", "C", "C", "C", "Si", "Si", "Si", "Si", "C", "C", "C", "C", "Si", "Si", "Si", "Si", "C", "C", "C", "C", "Si", "Si", "Si", "Si", "C", "C", "C", "C", "Si", "Si", "Si", "Si", "Si", "Mo", "Mo", "Mo", "Mo", "Mo", "Mo", "Mo", "Mo", "Mo", "Mo", "Mo", "Mo", "Mo", "Mo", "Mo", "Mo", "Mo", "Mo", "Mo"], "cartesian_positions_angstrom": [[4.6, 0.018, -17.945], [1.556, 0.018, -17.945], [1.556, 3.064, -17.945], [4.6, 3.064, -17.945], [6.157, 4.62, -16.533], [3.078, 1.541, -16.306], [3.078, 4.62, -16.309], [6.157, 1.541, -16.274], [4.646, 6.084, -14.689], [4.646, 3.154, -14.689], [1.51, 6.084, -14.689], [1.51, 3.154, -14.689], [6.157, 4.62, -14.388], [3.078, 3.082, -12.582], [3.078, -0.001, -12.582], [-0.0, 0.011, -12.539], [-0.0, 3.07, -12.539], [3.079, 4.619, -11.461], [3.078, 1.541, -11.47], [-0.0, 4.619, -11.439], [6.157, 1.541, -11.431], [4.614, 4.619, -10.36], [1.543, 4.619, -10.36], [1.547, 1.54, -10.358], [4.61, 1.54, -10.359], [1.544, 3.08, -9.267], [4.613, 3.079, -9.268], [4.613, 6.159, -9.266], [1.544, 0.001, -9.266], [-0.0, 3.078, -8.18], [6.157, 0.002, -8.179], [3.079, 3.079, -8.173], [3.079, 6.158, -8.172], [-0.0, 1.54, -7.085], [6.158, 4.618, -7.087], [3.079, 1.541, -7.08], [3.078, 4.618, -7.08], [4.619, 1.54, -5.992], [1.538, 1.54, -5.993], [1.538, 4.618, -5.992], [4.619, 4.618, -5.994], [1.539, 0.001, -4.9], [1.539, 3.079, -4.9], [4.618, -0.0, -4.9], [4.618, 3.08, -4.9], [3.079, 3.079, -3.81], [3.079, 0.0, -3.81], [6.157, 3.079, -3.81], [6.157, 0.0, -3.81], [3.079, 4.618, -2.721], [3.079, 1.539, -2.721], [6.157, 4.618, -2.721], [6.157, 1.539, -2.721], [4.618, 1.539, -1.633], [4.618, 4.618, -1.633], [1.539, 1.539, -1.633], [1.539, 4.618, -1.633], [4.618, 3.079, -0.544], [4.618, 0.0, -0.544], [1.539, 3.079, -0.544], [1.539, 0.0, -0.544], [0.0, 0.0, 0.544], [0.0, 3.079, 0.544], [3.079, 0.0, 0.544], [3.079, 3.079, 0.544], [0.0, 1.539, 1.633], [0.0, 4.618, 1.633], [3.079, 1.539, 1.633], [3.079, 4.618, 1.633], [1.539, 4.618, 2.721], [1.539, 1.539, 2.721], [4.618, 4.618, 2.721], [4.618, 1.539, 2.721], [1.539, 0.0, 3.81], [1.539, 3.079, 3.81], [4.618, 0.0, 3.81], [4.618, 3.079, 3.81], [3.078, 3.08, 4.9], [3.078, -0.002, 4.9], [6.157, 3.078, 4.899], [6.157, -0.0, 4.899], [0.0, 1.539, 5.995], [3.079, 1.539, 5.994], [3.079, 4.617, 5.996], [6.157, 4.617, 5.99], [1.543, 1.538, 7.084], [4.614, 1.538, 7.084], [1.534, 4.617, 7.083], [4.623, 4.617, 7.083], [4.619, 6.15, 8.178], [1.538, 6.15, 8.177], [1.538, 3.084, 8.177], [4.619, 3.084, 8.177], [6.157, 0.104, 9.251], [0.0, 2.973, 9.251], [3.079, -0.018, 9.301], [3.079, 3.095, 9.301], [0.001, 4.617, 11.172], [3.079, 4.617, 11.428], [0.0, 1.538, 11.405], [3.08, 1.539, 11.347], [4.625, 3.084, 12.904], [1.533, 3.084, 12.904], [4.625, 6.149, 12.904], [1.533, 6.149, 12.904], [0.0, 1.537, 14.536], [3.079, 1.537, 14.535], [3.079, 4.616, 14.544], [0.0, 4.616, 14.48], [4.624, 3.083, 16.137], [4.624, 6.149, 16.137], [1.534, 3.083, 16.137], [1.534, 6.149, 16.137], [3.079, 4.616, 17.77], [3.079, 1.537, 17.695], [0.001, 4.616, 17.697], [0.001, 1.537, 17.756]]}}], "notes_on_the_results": {"notes": ["the chemical potentials given are in the middle of the range that the two crystals allow; the search could add or remove atoms at those, as if from a reservoir, and the interface energy includes what that gained; had the two crystals been their only source, with pure elements left over, the same cells would give about 2.1 J/m², or less if those elements reacted in turn"]}, "run_times": ["structure search with the learned potential PET-MAD, 4 runs (117 to 156 atoms): 562 to 976 s each on 16 vCPUs (AMD EPYC).", "r²SCAN relaxation in our DFT code, 2 runs (117 to 156 atoms): 128 to 141 s each on 16 vCPUs (AMD EPYC).", "r²SCAN single point in our DFT code (156 atoms): 545 s on 16 vCPUs (AMD EPYC).", "r²SCAN single point in our DFT code (117 atoms): 51 s on 16 vCPUs (AMD EPYC)."]}